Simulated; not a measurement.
{"formula": "Sc5TeSe5", "space_group": "C2/m", "property": "optical response and colour of a metal", "method": {"name": "r²SCAN", "program": "dft", "known_error": "In our tests on 21 metals, its reflectance near 633 nm missed the measured one by 4 percentage points in the median, but by 19 to 28 in copper, TiN and AuAl₂, and in an earlier test by 38 in VN."}, "notes": ["The spectrum is that of independent particles, without local fields or spin–orbit coupling. The free electrons' damping isn't calculated, but taken as 0.1 eV. The transitions between bands are smeared by 0.1 eV, and their lifetimes, which would smooth peaks and dips, are left out.", "A reflectance is a flat surface's at normal incidence, and the colour is that of its mirror reflection in daylight. They and ε are means over polarisations. The film is free-standing and has that mean ε, and the sunlight is AM1.5G. The sphere is far smaller than the wavelength, and a value for a range is a mean over photon energy. The dip is the lowest clear local minimum from 390 to 750 nm, and its place is only rough.", "The lowest plasmon is taken as the first energy at which ε₁ rises through zero with an ε₂ under 2, or under 5 if that zero is sharp. The strongest peak of energy loss can lie far higher. Over 8 eV ε₁ often grazes zero, so the plasmon can be many eV wide, and another zero could have counted. Its energy hasn't been tested against measurement."], "structure": {"cell": {"a": 12.274, "b": 5.544, "c": 7.8, "beta": 108.07}, "sites": [["Sc", "2a", 0, 0, 0], ["Sc", "4i", 0.3288, 0, 0.6474], ["Sc", "4i", 0.3326, 0, 0.1849], ["Te", "2b", 0, 0.5, 0], ["Se", "2d", 0, 0.5, 0.5], ["Se", "4i", 0.1613, 0, 0.3335], ["Se", "4i", 0.1724, 0, 0.8406]], "relaxed_in": "r²SCAN", "starting_structure": "a calculated one from the Alexandria database"}, "values": {"unscreened_plasma_energy_of_free_electrons_eV": 3.48, "least_unscreened_plasma_energy_over_polarisations_eV": 2.88, "polarisation_of_plasmon_and_onset": "in the direction in which the crystal conducts best", "lowest_plasmon_eV": 18.04, "interband_onset_eV": null, "reflectance_percent": {"450 nm": 27, "550 nm": 16, "633 nm": 11, "650 nm": 11}, "permittivity_at_633_nm": {"ε1": 2.9, "ε2": 1.8}, "dip_in_reflectance": {"wavelength_nm": 650, "reflectance_percent": 11}, "interband_ε2": {"0.5 eV": 33, "0.75 eV": 9.1, "1 eV": 4.9, "1.25 eV": 3.5, "1.5 eV": 2.9, "2 eV": 1.5, "3 eV": 5.7, "5 eV": 8.5}, "colour_CIELAB": {"L*": 47, "a*": -2, "b*": -18, "C*": 19}, "sunlight_absorbed_by_an_opaque_piece_percent": 62, "daylight_through_a_10_nm_film_percent": 79, "width_of_hyperbolic_range_eV": 0.0, "absorption_of_a_small_sphere_in_water_um2_per_um3": {"400 to 700 nm": 7.8, "700 to 1350 nm": 23}, "mean_interband_ε2_from_800_to_2500_nm": 8.0}, "ground_state": {"method": "r²SCAN", "program": "dft", "energy_above_hull_meV_per_atom": 70, "magnetic_order": "none"}, "notes_on_the_results": {"notes": ["The free electrons' plasma energy is 3.48 eV (4.0 along b, 3.5 at 29° from c and 2.9 at 11° from a). The plasmon is given for light polarised in the direction in which the crystal conducts best. That polarisation's ε₁ first rises through zero at 1.59 eV, but with an ε₂ of 2.4 that is too damped to count as a plasmon. With such a loss a zero counts only if its width is under a fifth of its energy, and this one's width is 0.51 eV. The lowest zero that is sharp, or has little loss, is the plasmon at 18.04 eV.", "Up to 8 eV, the mean ε₂ of the transitions between bands has a local peak of 8.5 at 4.9 eV. For light polarised in the direction in which the crystal conducts best, the ε₂ of the transitions between bands is already over 1 at 0.3 eV, the lowest energy that is looked at, so no onset is given. A clear window, in which it stays under 1 just above the plasmon, is looked for only where the plasmon lies under 5 eV.", "At 633 nm, depending on the polarisation, the reflectance runs from 10 to 12%, a contrast of 3 points by the unrounded values.", "Between 0.5 and 5 eV, a small sphere of it in water absorbs with its most prominent peak at 1.35 eV, where its cross-section for each volume is 40 μm² per μm³ and ε is −2.9 + 2.9i for the polarisation that absorbs most. The sphere's plasmon needs ε₁ near −3.5 and a small ε₂.", "From 7.29 eV to 7.44 eV, ε₁ is negative for one polarisation and positive for another. But to count as hyperbolic it has to be larger in size than ε₂ in both, and no such range is 0.05 eV wide. Within that stretch it comes nearest at 7.37 eV, where ε is −0.50 + 6.7i at 21° from c and 0.49 + 6.5i at 39° from a."]}, "run_times": {"this_property": ["r²SCAN single point with independent-particle optics (11 atoms, 240 k-points, 96 empty bands): 60 min on 16 vCPUs (AMD EPYC)."]}}